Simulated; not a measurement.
{"formula": "Tl2AgPdF6", "space_group": "I4/m", "property": "magnetic ground state among collinear orders", "method": {"name": "r²SCAN", "program": "dft", "known_error": "On oxides and halides that come out as metals without a U in our tests, it told rightly whether a magnet has a net moment or is an antiferromagnet in 25 of 44, and gave moments to 32 of 38 that have no magnetic order. Its competing phases and elements may have used any of our builds. Put on one zero, their energies agreed within 0.13 meV per atom in nine of ten, but about one magnetic run in fifty ended in another state."}, "notes": ["The moments are spins alone, and a site's is that within a sphere whose radius is about 0.4 of its atom's shortest bond.", "A label such as F1 counts that element's sites, in the structure's order.", "The values with spin–orbit coupling rest on a further run, with no atom moved and the spins started along c. All the others leave it out.", "The polarisation is averaged over about 0.1 eV.", "Without a U, r²SCAN can turn an insulating oxide or halide with moments into a metal.", "r²SCAN can give a metal moments that are too large, or that the real one lacks, and can choose the wrong order."], "caution": "Some of these results are doubtful; see the notes after them.", "values": {"magnetic_order": "ferromagnetic", "kind_of_order_is_decided_in_this_method": true, "net_moment_μB_per_formula_unit": 1.0, "magnetisation_T": 0.072, "site_moments_μB": {"Ag": -0.12, "Pd": 0.81, "F1": 0.04}, "spin_polarisation_at_fermi_level_percent": 100, "whole_band_gap_of_the_insulating_spin_eV": 1.58, "with_spin_orbit": {"sizes_of_spin_moments_μB": {"Pd": 0.81}, "net_spin_moment_μB_per_formula_unit": 1.0}, "without_it_on_the_same_k_points": {"sizes_of_spin_moments_μB": {"Pd": 0.81}, "net_spin_moment_μB_per_formula_unit": 1.0}, "list_of_orders": [{"order": "parallel spins", "energy_meV_per_magnetic_atom": 0}, {"order": "spins opposed in 1/4 of the Pd–Pd pairs at 6.11 Å and 1/4 at 6.15 Å", "energy_meV_per_magnetic_atom": 25}, {"order": "spins opposed in all of the Pd–Pd pairs at 6.11 Å and half at 6.15 Å", "energy_meV_per_magnetic_atom": 36}, {"order": "spins opposed in half of the Pd–Pd pairs at 6.11 Å and half at 6.15 Å", "energy_meV_per_magnetic_atom": 50}]}, "structure": {"cell": {"a": 6.113, "c": 8.719}, "sites": [["Tl", "4d", 0, 0.5, 0.25], ["Ag", "2a", 0, 0, 0], ["Pd", "2b", 0, 0, 0.5], ["F", "4e", 0, 0, 0.258], ["F", "8h", 0.247, 0.2816, 0]], "relaxed_in": "r²SCAN", "starting_structure": "a calculated one from the Open Quantum Materials Database"}, "ground_state": {"method": "r²SCAN", "program": "dft", "energy_above_hull_meV_per_atom": 10}, "notes_on_the_results": {"notes": ["By their coarse meshes of k-points, the list's energies can be several meV off.", "This is the lowest state found from nine collinear starts. The list's distances and energies, per Pd, are from rougher runs with fewer k-points, on the structure relaxed from parallel spins. With the two compared states relaxed and with the full k-points, the best other state (spins opposed in half of the pairs at 6.11 Å and half at 6.15 Å) lies 11.9 meV per Pd higher. The list leaves out further states, from +59 up.", "The best other state, which lay at +50 meV per Pd in the rougher runs, has relaxed into a structure that differs from the ground state's by a strain of up to 1.6% and shifts of up to 0.30 Å. A start with parallel spins that is relaxed from there reaches no clearly lower form.", "The Pd ions lie on a symmetry axis and, by a rough count from the net moment, may have their d level partly filled, and no run started from a Jahn–Teller distortion that alternates from ion to ion. So r²SCAN could have missed a gap that needs such a distortion, or an order of the orbitals or charges.", "It is a half-metal, with its gap in the minority spin."]}}